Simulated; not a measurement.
{"formula": "CuAs2O4", "space_group": "P4_2/mbc", "property": "relaxed structure and formation energy", "method": {"name": "r²SCAN", "program": "dft", "known_error": "On oxides and halides in our tests, it missed measured formation enthalpies by 0.07 eV per atom and volumes by 1% on average. Its competing phases and elements may have used any of our builds. Put on one zero, their energies agreed within 0.13 meV per atom in nine of ten, but about one magnetic run in fifty ended in another state."}, "notes": ["A learned potential took the relaxation's first steps, and DFT finished it. No distortion of lower symmetry was looked for, except any that an order of spins or orbitals brings, so the crystal may be unstable against one.", "The hull is built from a list of measured and predicted phases of these elements, in the same method. Most of those were relaxed by a learned potential and then loosely by DFT, which in a few left the potential's cell as it was.", "In our tests the cohesive energies of 22 transition metals missed by 0.4 eV per atom on average, and a compound carries its elements' errors in proportion.", "A label such as O1 counts that element's sites, in the structure's order.", "The formation energy is relative to fcc Cu, black As (not its usual form) and O₂ molecules.", "r²SCAN binds monovalent Cu in oxides too weakly against divalent Cu and the metal, by about 0.1 eV for each Cu atom in our test against measurement. So it makes Cu₂O unstable against CuO and Cu, though the real one is stable.", "r²SCAN can choose the wrong magnetic order, or give one to a crystal that really has none."], "caution": "Some of these results are doubtful; see the notes after them.", "values": {"formation_energy_eV_per_atom": -1.13, "energy_above_hull_meV_per_atom": 0, "cohesive_energy_eV_per_atom": 4.13, "band_gap_eV": 1.63, "gap_is_direct": false, "least_direct_gap_eV": 1.84, "density_g_per_cm3": 4.41, "volume_Å3_per_atom": 14.93, "magnetic_order": "ferromagnetic", "kind_of_order_is_decided_in_this_method": true, "net_moment_μB_per_formula_unit": 1.0, "dimensions_of_bonding": 3, "is_polar": false, "nearest_neighbours_Å": {"As–O": 1.77, "Cu–O": 1.93}, "neighbours": {"Cu": "6 O (4 at 1.93 and 2 at 2.51 Å)", "As": "3 O (1 at 1.77 and 2 at 1.82 Å) [AsO₃ trigonal pyramid]", "O1": "2 As at 1.82 Å (126° apart) and 1 Cu at 2.51 Å", "O2": "1 As at 1.77 Å and 2 Cu at 1.93 Å"}, "shortest_distances_of_other_pairs_Å": {"Cu–Cu": 2.77}, "lowest_mixture_of_other_formulas": [{"formula": "As2O3", "space_group": "P2_1/c", "share_of_atoms": 0.714, "formation_energy_eV_per_atom": -1.265, "structure_is_from": "the Materials Project"}, {"formula": "CuO", "space_group": "C2/c", "share_of_atoms": 0.286, "formation_energy_eV_per_atom": -0.771, "structure_is_from": "the Materials Project"}], "energy_above_that_mixture_meV_per_atom": -6}, "measured": ["Measured at an unlisted temperature: a = 8.592 Å and c = 5.573 Å (Pertlik, Mineralogy and Petrology, 1975; COD 9009582). The relaxed volume is 1.6% larger. In the measured cell, the relaxed fractional coordinates put every atom within 0.04 Å of its measured place.", "The measured magnetic order is ferromagnetic, at 1.85 K, by magnetometry and heat capacity, on randomly oriented crystals (Caslin et al., arXiv:1401.3400, 2014).", "The measured net moment is 1.05 μB per formula unit, at 1.85 K, by SQUID magnetometry, on randomly oriented crystals (Caslin et al., arXiv:1401.3400, 2014).", "The measured Curie temperature is 7.4 K, by heat capacity, on randomly oriented crystals (Caslin et al., arXiv:1401.3400, 2014).", "The measured direction of the moments is in the basal plane, at 1.85 K, by magnetometry, on a single crystal (Caslin et al., arXiv:1401.3400, 2014).", "The measured Weiss temperature is 39 K, from the magnetic susceptibility, on randomly oriented crystals (Caslin et al., arXiv:1401.3400, 2014).", "The measured highest Raman-active phonon that isn't an LO mode is 810 cm⁻¹, a fitted shoulder of a band at 780 cm⁻¹, by Raman spectroscopy, on small, aggregated crystals (Bahfenne et al., American Mineralogist, 2011).", "The measured refractive index is 2.12, for visible light polarised along c (quoted by Mindat).", "The measured refractive index is 1.9, for visible light polarised in the basal plane (quoted by Mindat).", "A real order can be non-collinear, or repeat over a longer distance than any of the few arrangements that are calculated.", "A measured moment includes the orbital part, which a calculation without spin–orbit coupling leaves out.", "Measured: density 4.49 g/cm³ (trippkeite, single crystal).", "Measured: net moment 0.15 μB/atom (at 1.85 K, by SQUID magnetometry, on randomly oriented crystals).", "Measured: saturation moment per atom 0.15 μB (tetragonal trippkeite (schafarzikite type), 1.85 K, SQUID magnetization).", "Measured: volume 14.69 Å³/atom (diffraction).", "Measured: volume 14.65 Å³/atom (diffraction)."], "structure": {"cell": {"a": 8.683, "c": 5.543}, "sites": [["Cu", "4d", 0, 0.5, 0.25], ["As", "8h", 0.1587, 0.2035, 0], ["O", "8g", 0.2047, 0.7047, 0.25], ["O", "8h", 0.1222, 0.4039, 0]], "relaxed_in": "r²SCAN", "before_relaxation": {"source": "a measured one from the Crystallography Open Database", "space_group": "P4_2/mbc", "cell": {"a": 8.592, "c": 5.573}, "sites": [["Cu", "4d", 0, 0.5, 0.25], ["As", "8h", 0.1613, 0.2008, 0], ["O", "8g", 0.2034, 0.7034, 0.25], ["O", "8h", 0.1246, 0.4029, 0]]}}, "notes_on_the_results": {"notes": ["Through its 6 O, Cu shares edges with 2 Cu, and corners with 8 As. Through its 3 O, As shares corners with 4 Cu and 2 As (As–O–As 126°).", "Learned potentials relaxed some other structures of this formula and put them higher, and DFT didn't calculate them. The nearest is in space group P4/ncc, and is estimated to lie about 65 meV per atom higher.", "The relaxed crystal is itself among the listed phases, one from the Materials Project, and the Materials Project or the COD lists a sample in its space group.", "The band gap runs from the top of the valence bands at M in the majority spin to the bottom of the conduction bands at A in the other. The least direct gap within one spin lies at M.", "Without a U, the gap in r²SCAN of a compound with moments on an open d shell can be several times too narrow."]}, "run_times": {"relaxation_and_ground_state": ["r²SCAN single point, 9 runs (28 atoms): from 14 s (24 k-points, light settings) to 43 s (24 k-points, spin-polarised) on 4 vCPUs, summing to 4.2 min.", "r²SCAN single point, 5 runs (56 atoms, spin-polarised, light settings): from 14 s (12 k-points) to 22 s (16 k-points) on 16 vCPUs (AMD EPYC), summing to 83 s.", "r²SCAN relaxation, 5 runs (spin-polarised): from 14 s (28 atoms, 128 k-points, 2 steps) to 90 s (56 atoms, 64 k-points, 6 steps) on 16 vCPUs, summing to 3.2 min.", "r²SCAN single point with band energies, 2 runs (28 atoms, 128 k-points, spin-polarised): 20 s (bands at 24 k-points) and 20 s (bands at 6 k-points) on 16 vCPUs.", "Together these used 1.7 vCPU-hours."]}}